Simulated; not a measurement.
{"step": "CH3OH* → CH3O* + H*", "face": "Rh(111)", "about": "Part of a network of reactions for the thermal atomic layer deposition of Rh on itself. The slab was cut from the crystal at rev-vdW-DF2's lattice (a = 3.811 Å), and is 6.6 Å thick, with its lowest 50% of atoms held. In rev-vdW-DF2's tests of this slab with Cl, CO and an adatom, a finer k-mesh than the energies' moved an energy of adsorption by up to 0.01 eV (0.6%), a wider cell (where the site was the same) by 0.04 eV (2.1%), and more held layers by 0.06 eV (3.0%), where the percentages are of those energies' mean size. The clean slab has no moment in rev-vdW-DF2, but r²SCAN+rVV10 has a magnetic state that is 3 meV an atom lower, which isn't used.", "method": "Plane-wave PAW DFT in our DFT code. rev-vdW-DF2 made the structures and vibrations, from starts that learned potentials proposed, and r²SCAN+rVV10, optB88-vdW and RPBE are single points on those structures. optB88-vdW is close kin to rev-vdW-DF2, so their agreement shows little, and RPBE has no dispersion, so it binds large fragments too weakly. A star marks what is adsorbed. Each fragment is alone in its cell on a clean face, where a film that grows is crowded and rough. Energies are electronic, with no zero-point energy unless they say so. The slab is Rh64, with its lowest 32 atoms held, in a cell of 1.01 nm² by 25 Å, with a dipole correction. Its k-mesh is 2×2 shifted for structures and 3×3 shifted for energies, which are extrapolated from a Gaussian smearing of 0.2 eV. Each energy had a search for lower electronic states. rev-vdW-DF2's also tested for a magnet, and the other methods have spin only where it found one. Wavenumbers are with the slab held still, so by the reduced mass the stretch of a bond to one of its atoms is too low, by up to about half where that atom is much the lighter. Reactants and products are each at their lowest found, and apart, from runs that aren't among those timed here. Free molecules and solids were relaxed in rev-vdW-DF2 too, in cells and meshes of their own, and each method has one cutoff for them and the slab. Atoms count as bonded within 1.22 times the sum of their covalent radii plus 0.1 Å, and hollows of different stacking aren't told apart.", "search": "The learned potential PET-MAD began 18 scans and 40 guesses with the bonds half made, and refined the lowest, which it also tried at 24 other places. Another learned potential climbed from 32 copies of the lowest tops. DFT tried 3 of the lowest paths, and a lower one may exist. Moves between sites and conformers are taken to be faster than the step. One calculator jumped between all these structures, which is the likely cause of any warning on its trajectory's energy.", "known_errors": ["Against 15 barriers of small molecules on Ru, Rh, Ir and NiAl, derived from measurements (three are those of functionals that match molecular beams, one of them RPBE), the mean absolute error was 0.41 eV (46% of the mean size) in rev-vdW-DF2, 0.50 (55%) in r²SCAN+rVV10, 0.35 (39%) in optB88-vdW and 0.16 (18%) in RPBE. On average rev-vdW-DF2 put the 7 from the gas 0.56 eV (77%) too low, the 5 splittings on the surface 0.29 eV (31%) too low and the 3 recombinations 0.28 eV (22%) too high. In rev-vdW-DF2, 29 differences between them of over 0.2 eV (0.87 on average) were 58% off, and 86% had the right sign. So rev-vdW-DF2 missed our pass mark (0.2 eV and 25%, with differences under 50% off and 85% right in sign). RPBE met it. Trends between faces are barely tested. No measured case had a halogen, a precursor or a large ligand, or was on Mo or a silicide.", "A random 162 steps were searched again on PET-MAD alone, about three times as hard and from another seed. In rev-vdW-DF2 its top was over 0.1 eV lower (about 14% of a typical barrier) in 24, and that much higher in 11. Only 10 of the lower ones were converged saddles that lead to the products, and those were at most 0.5 eV lower.", "As a test of the program alone, VASP made r²SCAN+rVV10 single points on the same structures for 1099 steps of smaller fragments without spin. Its barriers differed from our DFT code's by a mean 0.004 eV (0.6% of their mean size), and by at most 0.03."], "outcome": "The top is a saddle that was converged on DFT's forces, with a negative curvature along its mode. DFT relaxations from its two sides gave the structures before and after it. Those could stop at 0.05 eV/Å, so either may be a shelf and no true minimum.", "top_above_the_reactants_eV": {"rev-vdW-DF2": 0.81, "r²SCAN+rVV10": 0.86, "optB88-vdW": 0.85, "RPBE": 0.93, "range": "0.12 eV, 14% of their mean size (0.05 eV without RPBE)"}, "top_above_the_free_molecule_eV": {"rev-vdW-DF2": 0.15, "r²SCAN+rVV10": 0.03, "optB88-vdW": 0.15, "RPBE": 0.91, "range": "0.88 eV, 284% of their mean size (0.12 eV without RPBE)", "signs": "too near zero to tell"}, "reaction_energy_eV": {"rev-vdW-DF2": -0.2, "r²SCAN+rVV10": -0.3, "optB88-vdW": -0.15, "RPBE": 0.04, "range": "0.34 eV, 197% of their mean size (0.15 eV without RPBE)", "signs": "differ, but only by RPBE's"}, "rates": {"about": "By transition-state theory, at kT/h over the highest in free energy of the top and the two sides, with no tunnelling, diffusion or count of equivalent paths. Where two fragments meet, a constant is per site, and is to be multiplied by both coverages. The adsorbate's atoms vibrate harmonically on a rigid slab, with imaginary modes and those under 50 cm⁻¹ raised to that, which understates the entropy of what is loosely bound.", "°C": [200, 300, 400], "forward": {"rev-vdW-DF2_zero_point_change_to_the_top_eV": -0.23, "rev-vdW-DF2_prefactor_over_the_top_at_300_°C_per_s": "2.0e+12", "log10_rate_constant_per_s": {"rev-vdW-DF2": [6.1, 7.2, 8.0], "r²SCAN+rVV10": [5.6, 6.8, 7.7], "optB88-vdW": [5.7, 6.9, 7.8], "RPBE": [4.8, 6.1, 7.1], "range": [1.3, 1.1, 0.9], "range_without_RPBE": [0.5, 0.4, 0.3]}}, "backward": {"rev-vdW-DF2_zero_point_change_to_the_top_eV": -0.09, "rev-vdW-DF2_prefactor_over_the_top_at_300_°C_per_s": "1.7e+13", "log10_rate_constant_per_s": {"rev-vdW-DF2": [3.4, 5.2, 6.5], "r²SCAN+rVV10": [1.9, 3.9, 5.4], "optB88-vdW": [3.6, 5.3, 6.5], "RPBE": [4.7, 6.2, 7.3], "range": [2.8, 2.3, 1.9], "range_without_RPBE": [1.7, 1.4, 1.1]}}, "from_the_gas": {"about": "Of an ideal gas that is trapped at every collision, and then either leaves or takes this step, on 15 sites a nm².", "collisions_per_site_and_s_at_10_Pa": [14000.0, 13000.0, 12000.0], "log10_chance_per_collision": {"rev-vdW-DF2": [-3.6, -3.5, -3.4], "r²SCAN+rVV10": [-2.3, -2.4, -2.4], "optB88-vdW": [-3.5, -3.4, -3.3], "RPBE": [-11.6, -10.1, -9.0], "range": [9.3, 7.7, 6.6], "range_without_RPBE": [1.3, 1.1, 1.0]}}}, "in_rev-vdW-DF2": {"apart": {"CH3OH*": "O to 1 Rh", "CH3O*": "O to 3 Rh", "H*": "H to 3 Rh"}, "along_the_path": {"before": {"eV_against_the_top_on_the_structures_mesh": -0.81, "parting_O5–H6_Å": 0.98, "bonded": "O to 1 Rh"}, "top": {"eV_against_the_top_on_the_structures_mesh": 0.0, "parting_O5–H6_Å": 1.56, "bonded": "O to 1 Rh; H to 1 Rh"}, "after": {"eV_against_the_top_on_the_structures_mesh": -0.62, "parting_O5–H6_Å": 3.61, "bonded": "O to 1 Rh; H to 3 Rh"}}, "at_the_top": {"bonds_to_the_slab_Å": {"O5–Rh(s)": [2.05], "H6–Rh(s)": [1.69]}, "own_bonds_Å": {"C1–H2": 1.1, "C1–H3": 1.1, "C1–H4": 1.12, "C1–O5": 1.41}, "bader_charge_e": -0.26, "bader_charges_e": {"C1": 0.49, "H2": 0.03, "H3": 0.01, "H4": -0.01, "O5": -0.91, "H6": 0.13}, "work_function_eV": {"clean": 5.43, "with_it": 5.2}, "d_band_centre_of_the_bonded_atoms_when_clean_eV": -1.77, "largest_move_of_a_slab_atom_Å": 0.08, "wavenumbers_cm-1": "542i 62 73 202 216 258 412 515 953 1062 1094 1112 1383 1388 1405 2730 2901 2955", "structure_Å": "C1 0.00 0.00 2.84; H2 -0.33 0.24 3.87; H3 1.00 -0.46 2.87; H4 -0.71 -0.75 2.42; O5 0.01 1.19 2.08; H6 -1.35 1.39 1.35; Rh(s) 0.37 1.03 0.08; Rh(s) -2.37 1.03 0.05"}}, "notes": ["No barrier was sought between the gas and its adsorbed state."], "run_times": ["a search for a fragment's poses with the learned potential PET-MAD (70 atoms): 238 s on 16 vCPUs (AMD EPYC).", "a search for a step's saddles with the learned potential PET-MAD (70 atoms): 718 s on 16 vCPUs (AMD EPYC).", "rev-vdW-DF2 search for a saddle and its ends in our DFT code, with the learned potential PET-MAD choosing the steps, 2 runs (70 atoms): 479 to 602 s each on 16 vCPUs (AMD EPYC).", "rev-vdW-DF2 relaxation of a slab in our DFT code (64 atoms): 27 s on 16 vCPUs (AMD EPYC).", "rev-vdW-DF2 single point on a slab in our DFT code, with a search for lower electronic states, 3 runs (64 to 70 atoms): 18 to 297 s each on 16 vCPUs (AMD EPYC).", "r²SCAN+rVV10 single point on a slab in our DFT code, with a search for lower electronic states, 2 runs (64 to 70 atoms): 101 to 129 s each on 16 vCPUs (AMD EPYC).", "optB88-vdW single point on a slab in our DFT code, with a search for lower electronic states, 2 runs (64 to 70 atoms): 40 to 52 s each on 16 vCPUs (AMD EPYC).", "RPBE single point on a slab in our DFT code, with a search for lower electronic states, 2 runs (64 to 70 atoms): 29 to 44 s each on 16 vCPUs (AMD EPYC).", "searches for saddles and their ends with a learned potential, and not DFT (70 atoms): 20 s on one shared H100.", "rev-vdW-DF2 force constants of an adsorbate by finite differences in our DFT code (70 atoms): 550 s on 16 vCPUs (AMD EPYC)."]}